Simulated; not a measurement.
{"formula": "K2CaSnTe4", "space_group": "I-42m", "property": "effective masses", "method": {"name": "r²SCAN+rVV10 without spin–orbit coupling or phonons, as the bare bands' conductivity masses, averaged over each edge's carriers at 300 K", "program": "The DFT code and BoltzTraP2 26.3.1", "known_error": "In our tests against HSE06 with spin–orbit coupling, r²SCAN's mean masses were 8% off for the electrons of 12 semiconductors and 13% off for the holes of nine, which were mostly too light."}, "notes": ["A carrier's mass is the harmonic mean over directions.", "The distance to the next band is the least at one k-point, among the states within 0.1 eV of the edge.", "Spin–orbit coupling on its heavy atoms can change the masses markedly.", "Coordinates of k are in the reciprocal axes of the conventional cell.", "The remaining notes are on the crystal's structure and ground state.", "The gap in r²SCAN+rVV10 is typically 20 to 30% too narrow, by our tests."], "values": {"electron_mass_mₑ": 0.44, "electron_masses_by_direction_mₑ": {"in the ab plane": 0.45, "along c": 0.42}, "electron_density_of_states_mass_mₑ": 0.42, "effective_density_of_conduction_states_at_300_K_per_cm3": 6.7e+18, "conduction_bottom_at": "zone-boundary point k = (1, 0, 0)", "distance_to_the_next_conduction_band_eV": 1.57, "hole_mass_mₑ": 1.0, "hole_masses_by_direction_mₑ": {"in the ab plane": 0.74, "along c": 3.3}, "hole_density_of_states_mass_mₑ": 1.9, "effective_density_of_valence_states_at_300_K_per_cm3": 6.5e+19, "valence_top_at": "zone-boundary point k = (1, 0, 0)", "distance_to_the_next_valence_band_eV": 0.03}, "structure": {"cell": {"a": 8.534, "c": 7.705}, "sites": [["K", "4c", 0, 0.5, 0], ["Ca", "2a", 0, 0, 0], ["Sn", "2b", 0, 0, 0.5], ["Te", "8i", 0.1835, 0.1835, 0.2822]], "relaxed_in": "r²SCAN+rVV10", "starting_structure": "a calculated one, made by putting other elements into a structure from the Materials Project or the Crystallography Open Database and relaxing it with the learned potential PET-OMat"}, "ground_state": {"method": "r²SCAN+rVV10", "program": "dft", "energy_above_hull_meV_per_atom": 31, "magnetic_order": "none"}, "run_times": {"this_property": ["r²SCAN+rVV10 single point with band energies (8 atoms, 32 k-points, bands at 27 k-points): 25 s on 4 vCPUs (Intel Xeon).", "r²SCAN+rVV10 single point with band energies, 5 runs (8 atoms, 32 k-points): from 8 s (bands at 107 k-points) to 44 s (bands at 320 k-points) on 16 vCPUs, summing to 2.4 min.", "BoltzTraP2, band interpolation and Boltzmann transport (8 atoms, 5 bands, 504 irreducible k-points): 13 s on 4 vCPUs (AMD EPYC).", "Together these used 40 vCPU-minutes."]}}